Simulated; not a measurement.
{"formula": "Ba2TeSe5", "space_group": "Cm", "property": "surface energy and band edges", "of": {"face": "(1 1 0)", "terminations": ["Se, with BaSe2 at 0.96 Å beneath it as cut", "BaSe2, with Te at 1.02 Å beneath it as cut"]}, "method": {"name": "r²SCAN+rVV10 on a slab, with HSE06 for the band edges that are marked so", "program": "dft", "known_error": "In our tests on ten faces, ionisation energies were on average 0.4 eV off in HSE06 and 0.8 in r²SCAN, and up to 1.1 and 1.7 too low (MgO), and seven faces' affinities 0.3 and 0.4 eV off on average, and up to 0.9 and 1.2; the surface energy is untested."}, "notes": ["The band edges given are the crystal's own.", "Broken Se–Se bonds may be left dangling, and a face that rebonds can have a far lower energy and other band edges.", "The surface stress is rough: in our test on one face of a metal, it went from 0.8 to 1.9 N/m with the mesh and the thickness.", "The cut breaks 9.2 Ba–Se (3.42 to 3.46 Å) and 2.3 Se–Se (2.43 Å) bonds per nm², besides 2.3 Se–Se (3.07 Å) contacts, for the two new faces together.", "The slab's two sides differ, so its energy and stress are their means, and any pair of numbers is in the order of the terminations.", "The slab is bare and stoichiometric. A learned potential (PET-OMat) chose its cut and starting positions, from which r²SCAN+rVV10 relaxed it, with its middle held. A reconstruction may have been missed.", "The values leave out spin–orbit coupling.", "The remaining notes are on the crystal's structure and ground state.", "Without spin–orbit coupling, a narrow gap in r²SCAN+rVV10 of a compound of Sb, Te, Hg or Tl can be too wide as well as too narrow."], "caution": "Some of these results are doubtful; see the notes after them.", "structure": {"cell": {"a": 11.495, "b": 7.514, "c": 7.654, "beta": 131.79}, "sites": [["Ba", "2a", 0, 0, 0], ["Ba", "2a", 0.5001, 0, 0.4848], ["Te", "2a", 0.1786, 0, 0.7179], ["Se", "2a", 0.6748, 0, 0.2388], ["Se", "4b", 0.2477, 0.257, 0.9993], ["Se", "4b", 0.2557, 0.2514, 0.5007]], "relaxed_in": "r²SCAN+rVV10", "starting_structure": "a calculated one from the Alexandria database", "slab": {"atoms": 32, "thickness_A": 22.6, "surface_cell": {"a": 6.87, "b": 6.86, "gamma": 67.8}}}, "values": {"mean_surface_energy_J_per_m2": 0.5, "ionisation_energy_eV": [4.9, 4.49], "electron_affinity_eV": [4.25, 3.84], "ionisation_energy_hse06_eV": [5.15, 4.62], "electron_affinity_hse06_eV": [4.15, 3.61], "work_function_eV": [4.76, 4.35], "mean_tensile_surface_stress_averaged_over_directions_N_per_m": 0.7, "outer_atoms_move_out_from_slab_middle_A": [{"Se": -0.54}, {"Ba": -0.33, "Se": {"least": -0.07, "greatest": 0.04}}]}, "ground_state": {"method": "r²SCAN+rVV10", "program": "dft", "energy_above_hull_meV_per_atom": 30, "magnetic_order": "none"}, "notes_on_the_results": {"notes": ["The slab has no gap, because its faces have states of their own or charge passes between them. Moments or a larger reconstruction could open a gap and lower the energy.", "HSE06 was run on a mesh that is coarse for a slab with no gap, so its band edges are less sure.", "Another cut of this face, which the learned potential puts about as low or lower, wasn't calculated to the end or failed a check."]}, "run_times": {"this_property": ["The learned potential PET-OMat, first guess at the structure, which DFT may not use (8 atoms): 9 s on 4 vCPUs (Intel Xeon).", "The learned potential PET-OMat, screening and relaxations of candidate slabs, 4 runs (at most 128 atoms): from 54 s (1 face) to 3.4 min (12 faces) on 16 vCPUs (AMD EPYC), summing to 6.4 min.", "r²SCAN+rVV10 single point, 26 runs: from 13 s (24 atoms, 9 k-points, cell with vacuum) to 3.1 min (32 atoms, 64 k-points, cell with vacuum) on 16 vCPUs, summing to 27 min.", "r²SCAN+rVV10 single point, 6 runs: from 17 s (8 atoms, 150 k-points) to 27 s (8 atoms, 175 k-points) on 4 vCPUs (AMD EPYC), summing to 2.2 min.", "r²SCAN+rVV10 relaxation in a fixed cell, 12 runs (cell with vacuum): from 34 s (24 atoms, 16 k-points, 6 steps) to 3.5 min (32 atoms, 36 k-points, 5 steps) on 16 vCPUs, summing to 16 min.", "r²SCAN+rVV10 single point with band energies, 4 runs (32 atoms, cell with vacuum): from 50 s (25 k-points, bands at 13 k-points) to 1.9 min (64 k-points, bands at 20 k-points) on 16 vCPUs, summing to 5.0 min.", "r²SCAN+rVV10 single point with band energies, 2 runs (8 atoms, bands at 1 k-point): 8 s (4×4×4 k-mesh) and 13 s (100 k-points) on 4 vCPUs (AMD EPYC).", "HSE06 single point with band energies (8 atoms, 4×4×4 k-mesh, bands at 1 k-point): 40 s on 16 vCPUs (AMD EPYC).", "HSE06 single point, 4 runs (24 atoms, 9 k-points, cell with vacuum): 86 s to 1.8 min each on 16 vCPUs, summing to 6.6 min.", "Together these used 17 vCPU-hours.", "These runs were for 8 cuts of its faces together."]}}